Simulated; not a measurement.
{"fragment": "I", "formula": "I", "covered_by": "iPr-dad*, 1 in the cell, or 0.6 a nm²", "abbreviations": {"iPr-dad": "1,4-diisopropyl-1,4-diazabutadiene, C8H16N2"}, "face": "NiSi(111)", "about": "Part of a network of reactions for the thermal atomic layer deposition of NiSi on itself. The slab was cut from the crystal at rev-vdW-DF2's lattice (a = 5.156, b = 3.364, c = 5.600 Å), and is 8.2 Å thick, with its lowest 57% of atoms held and Ni and Si outermost. In rev-vdW-DF2 it had the lowest surface energy, by only 1 to 3%, of 39 endings of 9 low-index faces that aren't polar, each in its smallest cell, at chemical potentials midway between those of the film's equilibria with its two neighbouring solids. In rev-vdW-DF2's tests of this slab with Cl, CO and an adatom, a finer k-mesh than the energies' moved an energy of adsorption by up to 0.01 eV (0.8%), a wider cell (where the site was the same) by 0.009 eV (0.7%), and more held layers by 0.03 eV (2.3%), where the percentages are of those energies' mean size.", "method": "Plane-wave PAW DFT in our DFT code. rev-vdW-DF2 made the structures and vibrations, from starts that learned potentials proposed, and r²SCAN+rVV10, optB88-vdW and RPBE are single points on those structures. optB88-vdW is close kin to rev-vdW-DF2, so their agreement shows little. RPBE has no dispersion, so it binds large fragments too weakly, to the slab and to each other. A star marks what is adsorbed. Energies are electronic, with no zero-point energy unless they say so. PET-MAD ran with D3 dispersion. The slab is Ni56Si64, with its lowest 68 atoms held, in a cell of 1.54 nm² by 25 Å, with a dipole correction. Its k-mesh is 2×2 shifted for structures and 3×3 shifted for energies, which are extrapolated from a Gaussian smearing of 0.2 eV. Each energy had a search for lower electronic states. rev-vdW-DF2's also tested for a magnet, and the other methods have spin only where it found one. In a bond or a structure the slab's atoms are marked (s) and the layer's (l), and z is from the slab's highest atom under the layer alone. Atoms count as bonded within 1.22 times the sum of their covalent radii plus 0.1 Å, and hollows of different stacking aren't told apart. Wavenumbers are with the slab held still, so by the reduced mass the stretch of a bond to one of its atoms is too low, by up to about half where that atom is much the lighter. The layer is held still too, so the stretch of a heavy atom's bond to one of its light atoms can be several times too low. The layer's copies are spectators, and whatever the equation names is added to them. Every structure has that same count, which stay whole on the slab but are arranged anew, and its energy is taken against the layer alone, as its own search arranged it, which needn't be the lowest way. What is added can squeeze the spectators into the rest of a small cell, which can cost more than on a wide face at this coverage. Only a metal atom that is added, bare or in a complex, may bond to spectators, and not if one of its ligands is their like. Any other bond to one counts as another species, and so as another step. Whether such a layer would form, or last at a process's temperature, isn't tested here.", "the_layer_alone_in_rev-vdW-DF2": {"copies_by_their_bonds": {"C to 1 Si; N to 1 Si (×2)": 1}}, "known_errors": ["Against 9 binding energies of H, O and small molecules on Ru, Rh and Ir, derived from measurements, the mean absolute error was 0.33 eV (29% of the mean size) in rev-vdW-DF2, 0.49 (43%) in r²SCAN+rVV10, 0.33 (29%) in optB88-vdW and 0.29 (25%) in RPBE. In rev-vdW-DF2, all of them were too strong. RPBE's error is mostly that of NH₃ and two alkanes, which it binds too weakly or not at all. In rev-vdW-DF2, 7 differences between them of over 0.2 eV (0.61 on average) were 25% off, and 100% had the right sign. So rev-vdW-DF2 missed our pass mark (0.2 eV and 25%, with differences under 50% off and 85% right in sign). Trends between faces are barely tested. No measured case had a halogen, a precursor or a large ligand, or was on Mo or a compound.", "That check is of clean faces. Among spectators only two values were checked, water's binding among O on Ru and CO's barrier to burning among O on Rh (with 0.44 of a layer, against the measured 0.5), and the mean absolute error was 0.18 eV (20% of the mean size) in rev-vdW-DF2, 0.33 (37%) in r²SCAN+rVV10, 0.18 (21%) in optB88-vdW and 0.27 (30%) in RPBE. These are too few for a pass.", "A lower arrangement may exist. A fragment that is no step's reactant has seldom had such a start.", "Of 161 random states and tops on covered faces, a search twice as long from another seed found one lower by over 0.1 eV for 29 (18%), by 1.12 eV at most, and only a higher one for 25. It found one for 1 of the 2 that had none.", "In 14 random cases with no spin in the narrower cells, VASP's r²SCAN+rVV10 gave the saddles' heights over their two ends within 0.008 eV of this program's on average (1.0% of their mean size), and 0.04 eV at worst."], "search": "The learned potential PET-MAD relaxed 64 starts, and then 32 changes to the lowest. Another learned potential relaxed the lowest again. DFT relaxed 4 of the proposed structures.", "reaction": "I(g) → I*", "its_energy_eV": {"covered": {"rev-vdW-DF2": -2.9, "r²SCAN+rVV10": -3.02, "optB88-vdW": -2.91, "RPBE": -2.36, "range": "0.66 eV, 24% of their mean size (0.12 eV without RPBE)", "signs": "agree"}, "clean": {"rev-vdW-DF2": -2.8, "r²SCAN+rVV10": -2.91, "optB88-vdW": -2.8, "RPBE": -2.33}}, "rise_from_the_clean_face_eV": {"rev-vdW-DF2": -0.1, "r²SCAN+rVV10": -0.11, "optB88-vdW": -0.11, "RPBE": -0.03, "range": "0.08 eV, of values near zero (0.01 eV without RPBE)", "signs": "too near zero to tell"}, "in_rev-vdW-DF2": {"bonded": "I to 1 Si", "bonded_on_the_clean_face": "I to 1 Si", "bonds_to_the_slab_Å": {"I1–Si(s)": [2.54]}, "bader_charge_e": -0.48, "work_function_eV": {"the_layer_alone": 3.88, "with_it": 4.04}, "to_the_nearest_spectators_Å": ["I1–H(l) 3.59"], "structure_Å": "I1 0.00 0.00 2.43; Si(s) 0.43 -0.38 -0.04; H(l) -3.08 -1.42 3.60"}, "notes": ["Some of the clean face's values are from a cell of another width."], "run_times": ["a search for a fragment's layers with the learned potential PET-MAD (276 atoms): 7,691 s on 16 vCPUs (AMD EPYC).", "anneals by molecular dynamics, and relaxations with a learned potential, and not DFT (146 atoms): 81 s on one shared H100.", "relaxations with a learned potential, and not DFT, 2 runs (146 to 147 atoms): 1 to 2 s each on one shared H100.", "rev-vdW-DF2 relaxation of a slab in our DFT code, 8 runs (146 to 147 atoms): 213 to 925 s each on 16 vCPUs (AMD EPYC, Intel Xeon).", "rev-vdW-DF2 single point on a slab in our DFT code, with a search for lower electronic states, 4 runs (146 to 147 atoms): 151 to 984 s each on 16 vCPUs (AMD EPYC, Intel Xeon).", "a search for a fragment's poses with the learned potential PET-MAD (121 atoms): 129 s on 16 vCPUs (Intel Xeon).", "a search for a fragment's poses among spectators with the learned potential PET-MAD (147 atoms): 514 s on 16 vCPUs (Intel Xeon).", "r²SCAN+rVV10 single point on a slab in our DFT code, with a search for lower electronic states, 2 runs (146 to 147 atoms): 288 to 358 s each on 16 vCPUs (AMD EPYC, Intel Xeon).", "optB88-vdW single point on a slab in our DFT code, with a search for lower electronic states, 2 runs (146 to 147 atoms): 196 to 265 s each on 16 vCPUs (Intel Xeon).", "RPBE single point on a slab in our DFT code, with a search for lower electronic states, 2 runs (146 to 147 atoms): 93 to 109 s each on 16 vCPUs (AMD EPYC).", "rev-vdW-DF2 force constants of an adsorbate by finite differences in our DFT code (147 atoms): 152 s on 16 vCPUs (AMD EPYC)."]}